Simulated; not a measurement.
{"formula": "V5Cr4Ru", "space_group": "P4/mmm", "property": "electric field gradients and quadrupole couplings", "method": {"name": "r²SCAN", "program": "dft", "known_error": "In our tests on 74 crystals, none a known magnet or with a U, 83 quadrupole couplings lay typically 10% from the measured ones, but small ones can be far off, and in four salts with nearly degenerate d orbitals Fe's Mössbauer splittings were mostly 1.6 to 3 times too large."}, "notes": ["The gradients are for atoms at rest. Vzz is the tensor's principal value of largest size. A coupling is the size of eQVzz/h, for the isotope's tabulated quadrupole moment Q (Stone, IAEA, INDC(NDS)-0833, 2021). A site's number counts its element's sites in the structure's order.", "The gradients are those of the magnetic state, whose order, uneven filling of the orbitals or slight distortion can give a site a gradient or an asymmetry that the structure's symmetry forbids. Where it makes a site's atoms differ, the largest is given. An NQR line leaves out the hyperfine field of that order, which would split it.", "The remaining notes are on the crystal's structure and ground state.", "r²SCAN puts the magnetic metals Cr, Fe and Co too low in energy beside many of their compounds, so one that has been made can seem unstable, most of all where that element is among its competing phases.", "r²SCAN can give a metal moments that are too large, or that the real one lacks, and can choose the wrong order."], "caution": "Some of these results are doubtful; see the notes after them.", "values": {"sites": {"V1": {"Vzz_1e21_V_per_m2": -0.15, "asymmetry": 0.0, "Vzz_axis": "along c", "isotope": "51V", "quadrupole_coupling_size_MHz": 0.186, "highest_NQR_line_MHz": 0.04}, "V2": {"Vzz_1e21_V_per_m2": -0.09, "asymmetry": 0.0, "Vzz_axis": "along c", "isotope": "51V", "quadrupole_coupling_size_MHz": 0.109, "highest_NQR_line_MHz": 0.023}, "V3": {"Vzz_1e21_V_per_m2": -0.16, "asymmetry": 0.0, "Vzz_axis": "along c", "isotope": "51V", "quadrupole_coupling_size_MHz": 0.205, "highest_NQR_line_MHz": 0.044}, "Cr1": {"Vzz_1e21_V_per_m2": 0.15, "asymmetry": 0.0, "isotope": "53Cr", "quadrupole_coupling_size_MHz": 0.554, "highest_NQR_line_MHz": 0.277}, "Cr2": {"Vzz_1e21_V_per_m2": 0.77, "asymmetry": 0.0, "isotope": "53Cr", "quadrupole_coupling_size_MHz": 2.81, "highest_NQR_line_MHz": 1.4}, "Ru": {"Vzz_1e21_V_per_m2": -1.83, "asymmetry": 0.0, "isotope": "101Ru", "quadrupole_coupling_size_MHz": 20.4, "highest_NQR_line_MHz": 6.11}}}, "structure": {"cell": {"a": 2.946, "c": 14.745}, "sites": [["V", "1a", 0, 0, 0], ["V", "2g", 0, 0, 0.199], ["V", "2g", 0, 0, 0.3958], ["Cr", "2h", 0.5, 0.5, 0.0999], ["Cr", "2h", 0.5, 0.5, 0.2992], ["Ru", "1d", 0.5, 0.5, 0.5]], "relaxed_in": "r²SCAN", "starting_structure": "a calculated one from the Open Quantum Materials Database"}, "ground_state": {"method": "r²SCAN", "program": "dft", "energy_above_hull_meV_per_atom": 53, "magnetic_order": "ferrimagnetic", "kind_of_order_is_decided_in_this_method": false}, "notes_on_the_results": {"notes": ["At V1, a coarser mesh of k-points changes the gradient by 6%.", "By Löwdin's projections, V1's d orbitals hold 3.93 electrons, and dxy + dx²−y² − (dxz + dyz)/2 − dz² is +0.01, with z along the axis of Vzz; V2's d orbitals hold 3.92 electrons, and dxy + dx²−y² − (dxz + dyz)/2 − dz² is +0.01, with z along the axis of Vzz; V3's d orbitals hold 3.87 electrons, and dxy + dx²−y² − (dxz + dyz)/2 − dz² is −0.01, with z along the axis of Vzz. These counts move charge from anions to cations, so they compare only between sites with like neighbours, and to about 0.03 electron. A positive imbalance makes Vzz more positive, but uneven p orbitals, which aren't counted, often outweigh it.", "At Cr1, Cr2 and Ru, a coarser mesh of k-points may change the gradient by up to a quarter, or by 0.04 × 10²¹ V/m² where it is small.", "The remaining notes are on the crystal's structure and ground state.", "The magnetic order is undecided, since the lowest states are too close to rank with confidence."]}, "run_times": {"this_property": ["r²SCAN single point with electric field gradients, 2 runs (10 atoms, spin-polarised): 83 s (1,350 k-points) and 2.1 min (3,136 k-points) on 16 vCPUs (AMD EPYC).", "r²SCAN single point (10 atoms, 676 k-points, spin-polarised): 2.1 min on 4 vCPUs (AMD EPYC).", "Together these used 64 vCPU-minutes."]}}